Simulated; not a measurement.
{"formula": "InF", "space_group": "Pnma", "property": "optical response and colour of a metal", "method": {"name": "r²SCAN+rVV10", "program": "dft", "known_error": "In our tests on 21 metals, its reflectance near 633 nm missed the measured one by 4 percentage points in the median, but by 19 to 28 in copper, TiN and AuAl₂, and in an earlier test by 38 in VN."}, "notes": ["The spectrum is that of independent particles, without local fields or spin–orbit coupling. The free electrons' damping isn't calculated, but taken as 0.1 eV. The transitions between bands are smeared by 0.1 eV, and their lifetimes, which would smooth peaks and dips, are left out.", "A reflectance is a flat surface's at normal incidence, and the colour is that of its mirror reflection in daylight. They and ε are means over polarisations. The film is free-standing and has that mean ε, and the sunlight is AM1.5G. The sphere is far smaller than the wavelength, and a value for a range is a mean over photon energy.", "Local fields would change ε most for light polarised perpendicular to its chains.", "The lowest plasmon is taken as the first energy at which ε₁ rises through zero with an ε₂ under 2, or under 5 if that zero is sharp. The strongest peak of energy loss can lie far higher."], "caution": "The crystal's structure or ground state is in some doubt; see the notes after the results.", "values": {"unscreened_plasma_energy_of_free_electrons_eV": 1.85, "least_unscreened_plasma_energy_over_polarisations_eV": 1.08, "polarisation_of_plasmon_and_onset": "along c", "lowest_plasmon_eV": 0.67, "interband_onset_eV": null, "width_of_clear_window_above_plasmon_eV": 0.44, "reflectance_percent": {"450 nm": 35, "550 nm": 31, "633 nm": 30, "650 nm": 30}, "permittivity_at_633_nm": {"ε1": 8.2, "ε2": 5.2}, "interband_ε2": {"0.5 eV": 0.42, "0.75 eV": 0.01, "1 eV": 0.04, "1.25 eV": 1.7, "1.5 eV": 3.9, "2 eV": 5.1, "3 eV": 11, "5 eV": 2.5}, "colour_CIELAB": {"L*": 62, "a*": 1, "b*": -6, "C*": 6}, "sunlight_absorbed_by_an_opaque_piece_percent": 71, "daylight_through_a_10_nm_film_percent": 54, "width_of_hyperbolic_range_eV": 0.18, "absorption_of_a_small_sphere_in_water_um2_per_um3": {"400 to 700 nm": 7.5, "700 to 1350 nm": 1.5}, "mean_interband_ε2_from_800_to_2500_nm": 1.1}, "structure": {"cell": {"a": 4.664, "b": 4.092, "c": 7.914}, "sites": [["In", "4c", 0.2193, 0.25, 0.1129], ["F", "4c", 0.5204, 0.25, 0.8947]], "relaxed_in": "r²SCAN+rVV10", "starting_structure": "a calculated one from the Alexandria database"}, "ground_state": {"method": "r²SCAN+rVV10", "program": "dft", "energy_above_hull_meV_per_atom": 69, "magnetic_order": "none"}, "notes_on_the_results": {"notes": ["The free electrons' plasma energy is 1.85 eV (2.0 along a, 1.1 along b and 2.2 along c). The plasmon is given for light polarised along c, where the crystal conducts best. With the transitions between bands, the lowest plasmon lies at 0.67 eV, where that polarisation's ε₁ rises through zero and ε₂, with the free electrons' part, is 1.7. By axis, the lowest plasmons are: 0.70 eV along a, 0.41 eV along b and 0.67 eV along c.", "Up to 8 eV, the mean ε₂ of the transitions between bands has local peaks of 15 at 3.2 eV and 2.4 at 7.4 eV. For light polarised along c, the ε₂ of the transitions between bands is already over 1 at 0.3 eV, the lowest energy that is looked at, so no onset is given. But it falls under 1 higher up. Counting only energies below 5 eV, it stays there longest from 0.52 eV, and that stretch ends at 1.11 eV. It stays under 1 from the plasmon up to 1.11 eV, which is a clear window of 0.44 eV.", "At 633 nm, by axis, ε is 9.8 + 2.6i along a, 8.5 + 1.4i along b and 6.3 + 12i along c. Depending on the polarisation, it reflects 28% along a, 24% along b and 39% along c, a contrast of 15 points.", "Between 0.5 and 5 eV, a small sphere of it in water absorbs with its most prominent peak at 0.60 eV, where its cross-section for each volume is 20 μm² per μm³ and ε is −3.1 + 1.9i for the polarisation that absorbs most. By 5 eV that cross-section has risen further, to 184. The sphere's plasmon needs ε₁ near −3.5 and a small ε₂.", "From 0.46 eV to 0.64 eV the crystal is hyperbolic: ε₁ is negative for one polarisation and positive for another, and in both larger in size than ε₂. The loss matters least at 0.51 eV, where ε is −7.4 + 3.1i along a, 2.2 + 0.88i along b and −9.3 + 4.6i along c. Its lower end is set by the positive ε₁, and just beyond it ε is 1.1 + 1.3i along b. Its upper end is set by the negative ε₁, and just beyond it ε is −1.4 + 1.5i along a.", "The remaining notes are on the crystal's structure and ground state.", "Another structure of this formula, one built by analogy with a form of TlF, in space group Pbcm, lies 33 meV per atom below the crystal."]}, "run_times": {"this_property": ["r²SCAN+rVV10 single point with independent-particle optics (8 atoms, 392 k-points, 196-point k-mesh for the optics, 86 bands, k·p interpolation between the k-points): 52 s on 4 vCPUs (Intel Xeon)."]}}